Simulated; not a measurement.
{"formula": "MgTi2", "space_group": "I4/mmm", "property": "plasma frequency and Fermi velocity", "method": {"name": "r²SCAN", "program": "The DFT code and BoltzTraP2 26.3.1", "known_error": "In our tests on 28 metals, its plasma frequencies missed the measured ones by 13% in the median and were mostly too high, most of all in the magnets Fe and FeSn, at 1.7 and 2.6 times the measured."}, "notes": ["BoltzTraP2 interpolated the bands from 6664 irreducible k-points. The sums over the Fermi surface are at 300 K, without spin–orbit coupling. The plasma frequency is Drude's, unscreened. All electrons are taken to have one mean free path λ, which isn't calculated. Correlations that make electrons heavier are left out."], "caution": "The crystal's structure or ground state is in some doubt; see the notes after the results.", "values": {"plasma_frequency_eV": 2.8, "rms_fermi_velocity_1e5_m_per_s": 3.26, "resistivity_times_mean_free_path_1e-16_ohm_m2": 26.2, "lowest_plasma_frequency_eV": 2.09, "highest_plasma_frequency_eV": 3.1, "resistivity_times_mean_free_path_along_best_axis_1e-16_ohm_m2": 20.2, "resistivity_times_mean_free_path_along_worst_axis_1e-16_ohm_m2": 64.7}, "structure": {"cell": {"a": 2.842, "c": 13.979}, "sites": [["Mg", "2a", 0, 0, 0], ["Ti", "4e", 0, 0, 0.3195]], "relaxed_in": "r²SCAN", "starting_structure": "a calculated one from the Open Quantum Materials Database"}, "ground_state": {"method": "r²SCAN", "program": "dft", "energy_above_hull_meV_per_atom": 32, "magnetic_order": "none"}, "notes_on_the_results": {"notes": ["The plasma frequency is 3.10 eV in the ab plane and 2.09 along c, with a root mean square of 2.80. On their own k-mesh, these sums have 0.53 states per eV and atom at the Fermi level.", "The resistivity times λ is 20.2 × 10⁻¹⁶ Ω m² in the ab plane and 64.7 along c, with a harmonic mean of 26.2.", "The remaining notes are on the crystal's structure and ground state.", "The crystal's relaxation began in space group Fmmm with 3 atoms in the primitive cell, and ended within 0.03 Å of the higher symmetry of space group I4/mmm.", "Learned potentials relaxed some other structures of this formula and put them higher, and DFT didn't calculate them, so one may still be lower."]}, "run_times": {"this_property": ["r²SCAN single point with band energies, 7 runs (3 atoms, 800 k-points): from 7 s (bands at 157 k-points) to 13 s (bands at 918 k-points) on 4 vCPUs (AMD EPYC), summing to 60 s.", "r²SCAN single point with band energies, 3 runs (3 atoms, 800 k-points): from 8 s (bands at 2,299 k-points) to 15 s (bands at 3,332 k-points) on 16 vCPUs (AMD EPYC), summing to 32 s.", "BoltzTraP2, band interpolation and Boltzmann transport, 4 runs (3 atoms, 3 bands): from 6 s (157 irreducible k-points) to 32 s (2,299 irreducible k-points) on 4 vCPUs (Intel Xeon), summing to 53 s.", "BoltzTraP2, band interpolation and Boltzmann transport (3 atoms, 3 bands, 6,664 irreducible k-points): 4.3 min on 32 vCPUs (AMD EPYC).", "Together these used 2.5 vCPU-hours."]}}